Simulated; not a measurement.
{"formula": "Al2Mo3O12", "space_group": "Pbcn", "property": "vacancy", "of": {"defect": "Mo vacancy", "site": ["Mo", "8d", 0.1452, 0.1019, 0.3799], "charge": 0}, "method": {"name": "r²SCAN supercell, relaxed in a fixed cell", "program": "dft", "known_error": "In 25 pure metals the vacancy's energy was 0.3 eV from the measured one on average and up to 1.1 eV off, and five vacancies other than O's in compounds with a gap were 0.2 to 1.1 eV too low; no alloy or metallic compound was checked, and of magnetic compounds only two oxides, whose O vacancies were 0.3 and 0.9 eV too high."}, "notes": ["Those differ slightly, which adds to the error of any difference between the runs, and can by itself fail a check.", "It is in a supercell of 136 atoms that repeats every 12.9 Å.", "In the compound the chemical potential of Mo is at most its element's, and wherever it is lower, the vacancy costs less by as much.", "Only the neutral defect was calculated, though in a crystal with a gap a charged one may cost less.", "An element's sites are numbered in the order in which the structure lists them.", "The remaining notes are on the crystal's structure and ground state.", "In a wide-gap oxide of Ti, V, Nb, Ta, Mo or W, the gap in r²SCAN is typically 0 to 15% below the measured edge of absorption, by our tests."], "structure": {"cell": {"a": 12.541, "b": 9.048, "c": 9.13}, "sites": [["Al", "8d", 0.1195, 0.2502, 0.0356], ["Mo", "4c", 0, 0.5242, 0.25], ["Mo", "8d", 0.1452, 0.1019, 0.3799], ["O", "8d", 0.0208, 0.1796, 0.4239], ["O", "8d", 0.0628, 0.3652, 0.8825], ["O", "8d", 0.0965, 0.4102, 0.1667], ["O", "8d", 0.1401, 0.0906, 0.9069], ["O", "8d", 0.1722, 0.1365, 0.1935], ["O", "8d", 0.2439, 0.1802, 0.4929]], "relaxed_in": "r²SCAN", "starting_structure": "a calculated one from the Materials Project"}, "values": {"formation_energy_with_its_atom_put_in_its_element_eV": 12.51, "the_same_with_no_atom_moved_eV": 17.61, "element_as": "bcc Mo (space group Im-3m)", "change_of_net_moment_muB": 2.0}, "ground_state": {"method": "r²SCAN", "program": "dft", "energy_above_hull_meV_per_atom": 0, "magnetic_order": "none"}, "notes_on_the_results": {"notes": ["Of the sites that DFT relaxed, the cheapest is Mo2.", "Relaxing moves the nearest atoms: 4 O by between 0.76 Å inwards and 0.47 Å outwards. That counts only the distance from the site, and the whole move is up to 1.91 Å. The distances that shorten by 0.4 Å or more, to under 3.6 Å, are 1 O–O from 2.88 to 1.25 Å, 1 O–O from 2.86 to 1.40 Å, 1 Mo–O from 3.51 to 2.35 Å, 1 Mo–O from 4.05 to 3.22 Å, 1 Mo–O from 4.15 to 3.27 Å, 1 Al–O from 4.47 to 2.82 Å and 15 more, which may include new bonds.", "The crystal's gap in r²SCAN is 4.22 eV, and the vacancy leaves 1.0 electrons in it, about 0.6 eV above the valence band, and 1.0 electrons in it, about 0.9 eV above the valence band, and 2.0 electrons in it, about 1.4 eV above the valence band, and 1.0 electrons in it, about 2.2 eV above the valence band, and 1.0 electrons in it, about 2.5 eV above the valence band, and 1.0 empty states in it, about 3.3 eV above the valence band, and 1.0 empty states in it, about 3.9 eV above the valence band. Further filled levels lie up to about 0.2 eV above the valence band.", "A learned potential (PET-OMat) gave DFT its first guess. It also pushed the atoms around this vacancy to look for other minima, and the lowest that it reached in that way led DFT to a higher form. Six further starting structures for DFT, on one of the sites, had a new bond or two between the vacancy's anions. Those gave no clearly lower form. The lowest form with a new pair of O that had no moment was also relaxed with spin started on those atoms. That gave the lowest form. Such a starting structure might lower another site too. Such a search can miss a still lower form. Also relaxed: Mo2 from a pushed guess, 0.26 eV higher (its largest move is O's 3.16 Å, its shortest new contact is O–O at 1.39 Å and its highest filled level lies about 2.5 eV above the valence band); Mo2 from a starting structure with bonded anions, 0.33 eV higher (its largest move is O's 1.92 Å, its shortest new contact is O–O at 1.30 Å and its highest filled level lies about 2.7 eV above the valence band); Mo2 from a starting structure with bonded anions, 0.55 eV higher (its largest move is O's 1.87 Å, its shortest new contact is O–O at 1.34 Å and its highest filled level lies about 3.7 eV above the valence band); Mo2 from a starting structure with bonded anions, 0.61 eV higher; Mo2 from the undistorted crystal, 1.01 eV higher. Part of that comparison is only on the relaxation's coarser k-points. A further site was relaxed only with that potential, which can't rule out Mo1."]}, "run_times": {"this_property": ["The learned potential PET-OMat, relaxations of a supercell with a vacancy (135 atoms, 2 defect positions): 7.3 min on 16 vCPUs (AMD EPYC).", "r²SCAN relaxation in a fixed cell, 12 runs (4 k-points): from 78 s (136 atoms, 9 steps) to 11 min (135 atoms, spin-polarised, 18 steps) on 16 vCPUs, summing to 50 min.", "r²SCAN single point, 19 runs: from 28 s (68 atoms, 32 k-points) to 9.0 min (135 atoms, 16 k-points, spin-polarised) on 16 vCPUs, summing to 33 min.", "r²SCAN single point, 5 runs: from 47 s (68 atoms, 8 k-points) to 11 min (135 atoms, 4 k-points, spin-polarised) on 4 vCPUs, summing to 31 min.", "r²SCAN single point (135 atoms, 4 k-points, spin-polarised): 7.0 min on 16 vCPUs (Intel Xeon).", "Together these used 28 vCPU-hours.", "Its runs, timed or not, include those on the perfect crystal, but not any shared ones behind its element's energy."]}}